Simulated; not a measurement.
{"formula": "Cu5Mn2O2(PO4)4", "space_group": "C2", "property": "relaxed structure and formation energy", "method": {"name": "r²SCAN+U (U = 1.7 eV on Mn)", "program": "dft", "known_error": "On oxides and halides with a U in our tests, it missed measured formation enthalpies by 0.03 eV per atom and volumes by 1% on average. Its competing phases and elements may have used any of our builds. Put on one zero, their energies agreed within 0.13 meV per atom in nine of ten, but about one magnetic run in fifty ended in another state."}, "notes": ["A learned potential took the relaxation's first steps, and DFT finished it. No distortion of lower symmetry was looked for, except any that an order of spins or orbitals brings, so the crystal may be unstable against one.", "The hull is built from a list of measured and predicted phases of these elements, in the same method. Most of those were relaxed by a learned potential and then loosely by DFT, which in a few left the potential's cell as it was.", "The energies of the metals with a U, and of O₂, F₂ and Cl₂, each have a shift that is fitted to measured formation enthalpies.", "A label such as Cu1 counts that element's sites, in the structure's order.", "The formation energy is relative to fcc Cu, Mn's fitted energy, black P (measured enthalpies usually start from red P or else from white P, which lies higher) and O₂'s fitted energy.", "r²SCAN binds monovalent Cu in oxides too weakly against divalent Cu and the metal, by about 0.1 eV for each Cu atom in our test against measurement. So it makes Cu₂O unstable against CuO and Cu, though the real one is stable.", "Its gap is called direct or indirect in the zone of the magnetic cell, which is twice as large as the crystal's primitive cell and folds its bands.", "r²SCAN+U can choose the wrong magnetic order, or give one to a crystal that really has none."], "caution": "Some of these results are doubtful; see the notes after them.", "values": {"formation_energy_eV_per_atom": -1.873, "energy_above_hull_meV_per_atom": 0, "band_gap_eV": 0.43, "gap_is_direct": false, "least_direct_gap_eV": 0.56, "density_g_per_cm3": 4.27, "volume_Å3_per_atom": 11.27, "magnetic_order": "antiferromagnetic", "kind_of_order_is_decided_in_this_method": true, "net_moment_μB_per_formula_unit": 0.0, "dimensions_of_bonding": 3, "is_polar": true, "nearest_neighbours_Å": {"P–O": 1.51, "Mn–O": 1.86, "Cu–O": 1.88}, "neighbours": {"Cu1": "4 O (2 at 1.88 and 2 at 2.15 Å, the nearest two 154° apart) [CuO₄, with angles of 88, 92, 110 and 154°]", "Cu2 and Cu3": "5 O (4 at 1.90 to 1.99 and 1 at 2.50 to 2.61 Å) [more O from 2.99 Å]", "Mn": "6 O at 1.86 to 2.18 Å [MnO₆ octahedron, uneven bonds, angles 79 to 101°]", "P1 and P2": "4 O at 1.51 to 1.57 Å", "O1": "1 P at 1.55 Å and 3 Cu (1 at 1.88, 1 at 2.50 and 1 at 2.61 Å)", "O2": "2 Mn at 1.93 and 1.98 Å and 2 Cu at 1.94 and 1.97 Å", "O3 and O6": "1 P at 1.54 Å, 1 Cu at 1.94 to 1.99 Å and 1 Mn at 2.15 to 2.18 Å", "O4 and O8": "1 P at 1.55 to 1.57 Å and 2 Cu at 1.93 to 2.15 Å", "O5": "1 P at 1.52 Å and 1 Cu at 1.90 Å (P–O–Cu 128°)", "O7 and O9": "1 P at 1.51 to 1.52 Å and 1 Mn at 1.86 to 1.97 Å (P–O–Mn 132 to 174°)"}, "shortest_distances_of_other_pairs_Å": {"Cu–Mn": 2.93, "Mn–Mn": 2.99, "Cu–Cu": 3.17}, "lowest_mixture_of_other_formulas": [{"formula": "Cu3(PO4)2", "space_group": "P-1", "share_of_atoms": 0.448, "formation_energy_eV_per_atom": -1.758, "structure_is_from": "the Materials Project"}, {"formula": "MnPO4", "space_group": "P2_1/c", "share_of_atoms": 0.414, "formation_energy_eV_per_atom": -2.34, "structure_is_by_analogy": true}, {"formula": "CuO", "space_group": "C2/c", "share_of_atoms": 0.138, "formation_energy_eV_per_atom": -0.845, "structure_is_from": "the Materials Project"}], "energy_above_that_mixture_meV_per_atom": 0}, "structure": {"cell": {"a": 12.848, "b": 6.713, "c": 8.169, "beta": 111.95}, "sites": [["Cu", "2a", 0, 0, 0], ["Cu", "4c", 0.1232, 0.3192, 0.7588], ["Cu", "4c", 0.1259, 0.8355, 0.7607], ["Mn", "4c", 0.1039, 0.5756, 0.4585], ["P", "4c", 0.1282, 0.0705, 0.4161], ["P", "4c", 0.16, 0.5788, 0.0874], ["O", "4c", 0.0276, 0.0619, 0.2367], ["O", "4c", 0.0613, 0.5766, 0.661], ["O", "4c", 0.1138, 0.2575, 0.5152], ["O", "4c", 0.1169, 0.7767, 0.986], ["O", "4c", 0.1176, 0.3897, 0.981], ["O", "4c", 0.1195, 0.8873, 0.5241], ["O", "4c", 0.1278, 0.5804, 0.2475], ["O", "4c", 0.209, 0.081, 0.8545], ["O", "4c", 0.2371, 0.0709, 0.3822]], "relaxed_in": "r²SCAN+U (U = 1.7 eV on Mn)", "before_relaxation": {"source": "a guess, made by putting other elements into another crystal's structure, and relaxing or resizing it with learned potentials", "space_group": "C2/m", "cell": {"a": 13.069, "b": 6.623, "c": 8.15, "beta": 111.41}, "sites": [["Cu", "2a", 0, 0, 0], ["Cu", "8j", 0.125, 0.2417, 0.7607], ["Mn", "4i", 0.3973, 0, 0.5423], ["P", "4i", 0.1295, 0, 0.4172], ["P", "4i", 0.3406, 0, 0.9109], ["O", "4i", 0.0317, 0, 0.2406], ["O", "4i", 0.212, 0, 0.8474], ["O", "4i", 0.238, 0, 0.3897], ["O", "4i", 0.378, 0, 0.7561], ["O", "4i", 0.4403, 0, 0.3409], ["O", "8j", 0.1155, 0.187, 0.5198], ["O", "8j", 0.1203, 0.3035, 0.9862]]}}, "notes_on_the_results": {"notes": ["The crystal's relaxation began in space group C2/m with 29 atoms in the primitive cell, and didn't keep that symmetry.", "Through its 4 O, Cu1 shares edges with 2 Cu, and corners with 2 Cu (Cu–O–Cu 108°) and 4 P. Through its 5 O, Cu2 shares edges with 1 Cu and 1 Mn, and corners with 2 Cu (Cu–O–Cu 108 to 125°), 1 Mn and 4 P. Through its 5 O, Cu3 shares edges with 2 Cu and 1 Mn, and corners with 1 Cu (Cu–O–Cu 125°), 1 Mn and 4 P. Through its 6 O, Mn shares edges with 2 Cu and 1 Mn, and corners with 2 Cu and 4 P. Through its 4 O, P1 shares corners with 5 Cu and 3 Mn. Through its 4 O, P2 shares corners with 5 Cu and 1 Mn.", "Another structure of this formula, one built by analogy with a form of Cu₅Cr₂P₄O₁₈, in space group C2/m, lies 5 meV per atom above the crystal, which counts as a tie, and has nearly the same volume.", "Occupations of the d shells' natural orbitals, out of 1 for each spin, with U = 1.7 eV on Mn: Mn, majority 1.00, 0.99 × 3, 0.44 and minority 0.23, 0.14, 0.09, 0.07, 0.06.", "The electrons with a U may settle in several states, and this is the lowest that a search found in this cell.", "The crystal has moments on Cu, which has no U, and in our tests on such compounds the gap in r²SCAN+U was typically a third of HSE06's."]}, "run_times": {"relaxation_and_ground_state": ["The learned potential PET-OMat, first guess at the structure, which DFT may not use (29 atoms): 15 s on 4 vCPUs (AMD EPYC).", "r²SCAN+U single point, 86 runs (spin-polarised): from 12 s (29 atoms, 30 k-points) to 3.9 min (58 atoms, 72 k-points) on 16 vCPUs, summing to 76 min.", "r²SCAN+U search for the lowest filling of the orbitals, 2 runs (29 atoms, 12 k-points, spin-polarised, light settings): 2.9 to 3.4 min each on 4 vCPUs (AMD EPYC).", "r²SCAN+U search for the lowest filling of the orbitals (58 atoms, 9 k-points, spin-polarised, light settings): 62 s on 16 vCPUs (AMD EPYC).", "r²SCAN+U relaxation, 8 runs (spin-polarised): from 43 s (29 atoms, 60 k-points, 6 steps) to 4.9 min (58 atoms, 36 k-points, 9 steps) on 16 vCPUs (AMD EPYC), summing to 17 min.", "r²SCAN+U single point with band energies, 2 runs (58 atoms, 72 k-points, spin-polarised): 2.9 min (bands at 37 k-points) and 4.1 min (bands at 78 k-points) on 16 vCPUs (AMD EPYC).", "Together these used 27 vCPU-hours."]}}